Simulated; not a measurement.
{"formula": "Rb3HPo", "space_group": "Pm-3m", "property": "refractive index and optical absorption", "method": {"name": "r²SCAN+rVV10 by independent particles, moved to HSE06's gap, without excitons, local fields, phonons or spin–orbit coupling", "program": "dft", "known_error": "In our tests on 54 crystals with direct gaps over 1.2 eV, it missed the refractive index measured below the gap by 3% on average, while Abbe numbers were about a quarter too high, and absorption near the edge was often only half the measured."}, "notes": ["The onsets share the error of HSE06's gap. We have no test against measurement on compounds of Po or At, and in our tests on 56 of Tl, Pb or Bi, HSE06 without spin–orbit coupling missed the measured gap by 0.5 eV on average, and was usually too wide.", "The remaining notes are on the crystal's structure and ground state.", "Nearly all the compounds of Po from which the hull is built are copies of like elements' compounds, so a missing competing phase is likelier than usual.", "Without spin–orbit coupling, the gap in r²SCAN+rVV10 of a compound of Pb, Bi or Po can be far wider than the real one, as it is in PbTe and Bi₂Te₃.", "With spin–orbit coupling a gap in r²SCAN+rVV10 is usually too narrow, so it needn't be nearer the real one than the gap without."], "caution": "Some of these results are doubtful; see the notes after them.", "structure": {"cell": {"a": 5.623}, "sites": [["Rb", "3c", 0, 0.5, 0.5], ["H", "1b", 0.5, 0.5, 0.5], ["Po", "1a", 0, 0, 0]], "relaxed_in": "r²SCAN+rVV10", "starting_structure": "a guess, made by putting other elements into another crystal's structure, with its cell estimated from like compounds, by learned potentials and a fit to DFT's volumes"}, "values": {"refractive_index_at_long_wavelengths": 2.03, "electronic_permittivity": 4.12, "refractive_index_at_589_nm": 2.19, "abbe_number": 7.8, "onset_of_direct_absorption_at_1_per_μm_eV": 2.92, "onset_above_band_gap_eV": 0.02, "onset_of_direct_absorption_at_10_per_μm_eV": 3.44, "direct_absorption_at_589_nm_per_μm": 0, "efficiency_of_an_ideal_solar_cell_0.5_μm_thick_by_direct_absorption_percent": 5.4}, "ground_state": {"method": "r²SCAN+rVV10", "program": "dft", "energy_above_hull_meV_per_atom": 0, "magnetic_order": "none"}, "notes_on_the_results": {"notes": ["Every transition is moved up by 0.23 eV, which makes the least direct gap 2.90 eV, as in HSE06. That is also its band gap.", "The transition across r²SCAN+rVV10's least direct gap, at Γ, is allowed: its Kane energy 2|p|²/m is 6.65 eV, as a mean over polarisations. That is summed over the 3 transitions within about 0.03 eV of the lowest.", "Up to 10 eV, the mean ε₂, smoothed by 0.1 eV, has peaks of 7.7 at 4.5 eV, 5.7 at 5.7 eV and 2.8 at 7.3 eV.", "Sunlight (AM1.5G) offers 2.4 mA/cm² above the band gap of 2.90 eV, of which a film 500 nm thick on a mirror, with no reflection at its front, absorbs 2.3. With only the radiative loss of a perfect absorber with that gap, a film's efficiency would be 5.4%.", "Spin–orbit coupling, which is left out, narrows the least direct gap by 0.65 eV, and may move the onsets by as much. The Abbe number would be lower, with the edge so near to blue light. A solar cell's efficiency could be far from this one."]}, "run_times": {"this_property": ["HSE06 single point with band energies (5 atoms, 54 k-points, bands at 2 k-points): 10 s on 16 vCPUs (Intel Xeon).", "r²SCAN+rVV10 single point with independent-particle optics, 2 runs (5 atoms, 5×5×5 k-mesh): 8 s (1 k-point for the optics, 13 empty bands) and 18 s (31 empty bands, k·p interpolation between the k-points) on 4 vCPUs (Intel Xeon).", "Together these used 4.4 vCPU-minutes."]}}